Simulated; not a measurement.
{"series": "on amorphous SiO₂ with 4.1 OH per nm²: SiMe₃(NMe₂) binds at O–H and loses L as HL", "what_changes": "which ligand L reacts", "about": "These values are gathered from the members' own records, and the series may have further members that aren't given here. A pair of members is compared in the methods that have both. The methods disagree on it if two put it in opposite orders, each by more than any stated margin, and it's otherwise too close to tell if one is within that margin. Signs are counted likewise. A percentage is null where the mean size is within the margin. Agreement between methods doesn't show that they're right.", "quantities": [{"quantity": "the adsorption energy, in eV", "methods_and_checks": ["Plane-wave PAW DFT on slabs in the DFT code, with no zero-point terms. A learned potential proposed the structures, r²SCAN+rVV10 converged them, and any other method is a single point on those. This sort of step missed our check against measurements. Against 4 measured apparent activation energies, of silanes with silica's OH and of water with Al–CH₃, with zero-point terms added, r²SCAN+rVV10 was off by 0.27 eV on average (31% of their mean size), and too low in 2. On the same structures the error was 0.26 eV (30%) in HSE06-D3(BJ), 0.28 eV (33%) in rev-vdW-DF2, 0.48 eV (56%) in RPBE. Of 5 differences over 0.3 eV between those cases, r²SCAN+rVV10 had the right sign in 3, and was off by 0.45 eV (55%) on average. One reference was measured in supercritical CO₂, and one is our slope through two measured rates. No barrier of a metal precursor, or on a nitride, was checked. As a rough test of energies, one molecule's ligand exchanges in r²SCAN+rVV10 released this share of a whole cycle's measured heat, which includes the film's condensation: 72% for Al₂O₃. RPBE has no dispersion term, so can put a state that dispersion binds, as it does a large adsorbed molecule, far too high. The methods' agreement is therefore also counted without it. A value “on a cluster” is a hybrid's on the slab, corrected to the named method on a cluster that is cut from it, and so isn't independent of that hybrid's."], "members": [{"member": "Me", "note": "Its own record lists a doubt. It lies at whichever site of one amorphous patch its own search chose, so a difference from another member can be that of their sites.", "r²SCAN+rVV10": -1.09, "CCSD(T) on a cluster": -1.08, "HSE06-D3(BJ)": -1.11, "rev-vdW-DF2": -1.01, "RPBE": 0.14, "ωB97M-V": -1.08}, {"member": "NMe₂", "note": "Its own record lists a doubt. Its path starts with one bond already parted, for which no saddle was located. Its barrier is out of a deeper well, in which a bond has already changed. It lies at whichever site of one amorphous patch its own search chose, so a difference from another member can be that of their sites.", "r²SCAN+rVV10": -1.01, "CCSD(T) on a cluster": -0.96, "HSE06-D3(BJ)": -1.05, "rev-vdW-DF2": -0.97, "RPBE": -0.21, "ωB97M-V": -0.95}], "agreement": {"margin": 0.03, "all methods but CCSD(T) on a cluster and RPBE": {"on_each_member's_sign": {"agree": 2, "disagree": 0}, "on_each_pair's_order": {"agree": 1, "disagree": 0}}, "all methods": {"on_each_member's_sign": {"agree": 1, "disagree": 1}, "on_each_pair's_order": {"agree": 0, "disagree": 1}}, "HSE06-D3(BJ) against r²SCAN+rVV10": {"on_each_member's_sign": {"agree": 2, "disagree": 0}, "on_each_pair's_order": {"agree": 1, "disagree": 0}, "mean_difference": -0.03, "mean_absolute_difference_as_percent_of_the_mean_size": 2.9, "mean_absolute_difference_in_changes_between_members_as_percent_of_their_mean_size": 25.0}, "rev-vdW-DF2 against r²SCAN+rVV10": {"on_each_member's_sign": {"agree": 2, "disagree": 0}, "on_each_pair's_order": {"agree": 1, "disagree": 0}, "mean_difference": 0.06, "mean_absolute_difference_as_percent_of_the_mean_size": 5.7, "mean_absolute_difference_in_changes_between_members_as_percent_of_their_mean_size": 50.0}, "ωB97M-V against r²SCAN+rVV10": {"on_each_member's_sign": {"agree": 2, "disagree": 0}, "on_each_pair's_order": {"agree": 1, "disagree": 0}, "mean_difference": 0.035, "mean_absolute_difference_as_percent_of_the_mean_size": 3.3, "mean_absolute_difference_in_changes_between_members_as_percent_of_their_mean_size": 62.5}, "CCSD(T) on a cluster against r²SCAN+rVV10": {"on_each_member's_sign": {"agree": 2, "disagree": 0}, "on_each_pair's_order": {"agree": 1, "disagree": 0}, "mean_difference": 0.03, "mean_absolute_difference_as_percent_of_the_mean_size": 2.9, "mean_absolute_difference_in_changes_between_members_as_percent_of_their_mean_size": 50.0}, "RPBE against r²SCAN+rVV10": {"on_each_member's_sign": {"agree": 1, "disagree": 1}, "on_each_pair's_order": {"agree": 0, "disagree": 1}, "mean_difference": 1.02, "mean_absolute_difference_as_percent_of_the_mean_size": 96.7, "mean_absolute_difference_in_changes_between_members_as_percent_of_their_mean_size": 537.5}}}, {"quantity": "the reaction energy, in eV", "methods_and_checks": ["Plane-wave PAW DFT on slabs in the DFT code, with no zero-point terms. A learned potential proposed the structures, r²SCAN+rVV10 converged them, and any other method is a single point on those. This sort of step missed our check against measurements. Against 4 measured apparent activation energies, of silanes with silica's OH and of water with Al–CH₃, with zero-point terms added, r²SCAN+rVV10 was off by 0.27 eV on average (31% of their mean size), and too low in 2. On the same structures the error was 0.26 eV (30%) in HSE06-D3(BJ), 0.28 eV (33%) in rev-vdW-DF2, 0.48 eV (56%) in RPBE. Of 5 differences over 0.3 eV between those cases, r²SCAN+rVV10 had the right sign in 3, and was off by 0.45 eV (55%) on average. One reference was measured in supercritical CO₂, and one is our slope through two measured rates. No barrier of a metal precursor, or on a nitride, was checked. As a rough test of energies, one molecule's ligand exchanges in r²SCAN+rVV10 released this share of a whole cycle's measured heat, which includes the film's condensation: 72% for Al₂O₃. RPBE has no dispersion term, so can put a state that dispersion binds, as it does a large adsorbed molecule, far too high. The methods' agreement is therefore also counted without it. A value “on a cluster” is a hybrid's on the slab, corrected to the named method on a cluster that is cut from it, and so isn't independent of that hybrid's."], "members": [{"member": "Me", "note": "Its own record lists a doubt. It lies at whichever site of one amorphous patch its own search chose, so a difference from another member can be that of their sites.", "r²SCAN+rVV10": -2.19, "HSE06-D3(BJ)": -2.16, "rev-vdW-DF2": -2.1, "RPBE": -1.35, "ωB97M-V": -2.13}, {"member": "NMe₂", "note": "Its own record lists a doubt. In RPBE another of its products lies lower. Its barrier is out of a deeper well, in which a bond has already changed. It lies at whichever site of one amorphous patch its own search chose, so a difference from another member can be that of their sites.", "r²SCAN+rVV10": -1.06, "HSE06-D3(BJ)": -1.11, "rev-vdW-DF2": -0.96, "RPBE": -0.61, "ωB97M-V": -1.06}], "agreement": {"margin": 0.03, "all methods but RPBE": {"on_each_member's_sign": {"agree": 2, "disagree": 0}, "on_each_pair's_order": {"agree": 1, "disagree": 0}}, "all methods": {"on_each_member's_sign": {"agree": 2, "disagree": 0}, "on_each_pair's_order": {"agree": 1, "disagree": 0}}, "HSE06-D3(BJ) against r²SCAN+rVV10": {"on_each_member's_sign": {"agree": 2, "disagree": 0}, "on_each_pair's_order": {"agree": 1, "disagree": 0}, "mean_difference": -0.01, "mean_absolute_difference_as_percent_of_the_mean_size": 2.5, "mean_absolute_difference_in_changes_between_members_as_percent_of_their_mean_size": 7.1}, "rev-vdW-DF2 against r²SCAN+rVV10": {"on_each_member's_sign": {"agree": 2, "disagree": 0}, "on_each_pair's_order": {"agree": 1, "disagree": 0}, "mean_difference": 0.095, "mean_absolute_difference_as_percent_of_the_mean_size": 5.8, "mean_absolute_difference_in_changes_between_members_as_percent_of_their_mean_size": 0.9}, "ωB97M-V against r²SCAN+rVV10": {"on_each_member's_sign": {"agree": 2, "disagree": 0}, "on_each_pair's_order": {"agree": 1, "disagree": 0}, "mean_difference": 0.03, "mean_absolute_difference_as_percent_of_the_mean_size": 1.8, "mean_absolute_difference_in_changes_between_members_as_percent_of_their_mean_size": 5.3}, "RPBE against r²SCAN+rVV10": {"on_each_member's_sign": {"agree": 2, "disagree": 0}, "on_each_pair's_order": {"agree": 1, "disagree": 0}, "mean_difference": 0.645, "mean_absolute_difference_as_percent_of_the_mean_size": 39.7, "mean_absolute_difference_in_changes_between_members_as_percent_of_their_mean_size": 34.5}}}]}